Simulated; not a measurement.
{"formula": "Zr4CoAu", "space_group": "P4/mcc", "property": "electric field gradients and quadrupole couplings", "method": {"name": "r²SCAN", "program": "dft", "known_error": "These runs use's own PAW data, which differ from the ground state's."}, "notes": ["The gradients are for atoms at rest. Vzz is the tensor's principal value of largest size. A coupling is the size of eQVzz/h, for the isotope's tabulated quadrupole moment Q (Stone, IAEA, INDC(NDS)-0833, 2021).", "Spin–orbit coupling is left out, which can move the gradients at and beside Au. In our tests it moved some heavy elements' by next to nothing, and Bi's in Bi₂Se₃ by over half.", "The remaining notes are on the crystal's structure and ground state.", "r²SCAN puts the magnetic metals Cr, Fe and Co too low in energy beside many of their compounds, so one that has been made can seem unstable, most of all where that element is among its competing phases."], "caution": "Some of these results are doubtful; see the notes after them.", "structure": {"cell": {"a": 6.566, "c": 5.514}, "sites": [["Zr", "8m", 0.148, 0.3205, 0], ["Co", "2a", 0, 0, 0.25], ["Au", "2c", 0.5, 0.5, 0.25]], "relaxed_in": "r²SCAN", "starting_structure": "a calculated one from the Alexandria database"}, "values": {"sites": {"Zr": {"Vzz_1e21_V_per_m2": 7.76, "asymmetry": 0.43, "isotope": "91Zr", "quadrupole_coupling_size_MHz": 33.0, "highest_NQR_line_MHz": 9.58}, "Co": {"Vzz_1e21_V_per_m2": -0.56, "asymmetry": 0.0, "isotope": "59Co", "quadrupole_coupling_size_MHz": 5.73, "highest_NQR_line_MHz": 1.23}, "Au": {"Vzz_1e21_V_per_m2": -1.89, "asymmetry": 0.0, "Vzz_axis": "along c (towards a neighbouring Au)", "isotope": "197Au", "quadrupole_coupling_size_MHz": 25.1, "highest_NQR_line_MHz": 12.5}}}, "ground_state": {"method": "r²SCAN", "program": "dft", "energy_above_hull_meV_per_atom": 67, "magnetic_order": "none"}, "notes_on_the_results": {"notes": ["At Au, a coarser mesh of k-points changes the gradient by 6%.", "By Löwdin's projections in the DFT code, Au's d orbitals hold 9.52 electrons, and dxy + dx²−y² − (dxz + dyz)/2 − dz² is 0.00, with z along the axis of Vzz. These counts move charge from anions to cations, so they compare only between sites with like neighbours, and to about 0.03 electron. A positive imbalance makes Vzz more positive, but uneven p orbitals, which aren't counted, often outweigh it.", "The gradient at Au is less sure than the known error says. Those of linear gold(I) were 11 to 38% too small, and those of square-planar gold(III) up to 1.9 mm/s off, most of all where the measured one is near zero.", "At Zr and Co, a coarser mesh of k-points may change the gradient by up to a quarter, or by 0.04 × 10²¹ V/m² where it is small."]}, "run_times": {"this_property": ["r²SCAN single point with electric field gradients (12 atoms, 768 k-points): 86 s on 4 vCPUs (Intel Xeon).", "r²SCAN single point with electric field gradients on a coarser k-mesh as a check (12 atoms, 360 k-points): 35 s on 4 vCPUs (Intel Xeon).", "r²SCAN single point (12 atoms, 360 k-points): 31 s on 4 vCPUs (AMD EPYC).", "Together these used 10 vCPU-minutes."]}}